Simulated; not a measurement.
{"formula": "InAlCrF6", "space_group": "C2", "property": "surface energy and band edges", "of": {"face": "(1 1 1)", "terminations": ["half a plane of F, with F at 0.34 Å and Cr at 0.75 Å beneath it as cut", "half a plane of F, with 2 F at 1.16 Å beneath it as cut"]}, "method": {"name": "r²SCAN+U (U = 1 eV on Cr) on a slab", "program": "dft"}, "notes": ["The cut leaves half of one plane on each side, and a face that ends in a whole plane can have very different values.", "The cut breaks 6.3 In–F (2.58 to 2.83 Å), 3.8 Cr–F (2.01 to 2.37 Å) and 1.3 Al–F (1.78 Å) bonds per nm², for the two new faces together.", "The slab's two sides differ, so its energy and stress are their means, and any pair of numbers is in the order of the terminations.", "With a U, the d or f electrons at a face may have several states, and no other was sought.", "The slab is bare and stoichiometric. A learned potential (PET-OMat) chose its cut.", "The remaining notes are on the crystal's structure and ground state.", "In our tests on five chlorides and bromides, the gap in r²SCAN with a U was up to 1.5 eV too narrow. We have tested no fluoride, whose gap may be several eV too narrow.", "r²SCAN+U can choose the wrong magnetic order, or give one to a crystal that really has none."], "caution": "Some of these results are doubtful; see the notes after them.", "values": {"mean_surface_energy_J_per_m2": null, "ionisation_energy_eV": null, "electron_affinity_eV": null}, "structure": {"cell": {"a": 5.537, "b": 8.86, "c": 5.88, "beta": 91.19}, "sites": [["In", "2a", 0, 0, 0], ["Al", "2b", 0, 0.3226, 0.5], ["Cr", "2b", 0, 0.6607, 0.5], ["F", "4c", 0.1165, 0.4801, 0.6758], ["F", "4c", 0.1304, 0.189, 0.6928], ["F", "4c", 0.2144, 0.816, 0.6516]], "relaxed_in": "r²SCAN+U (U = 1 eV on Cr)", "starting_structure": "a calculated one from the Alexandria database", "slab": {"atoms": 90, "thickness_A": 18.2, "surface_cell": {"a": 7.91, "b": 10.45, "gamma": 106.3}}}, "ground_state": {"method": "r²SCAN+U", "program": "dft", "energy_above_hull_meV_per_atom": 105, "magnetic_order": "ferromagnetic", "kind_of_order_is_decided_in_this_method": false}, "notes_on_the_results": {"notes": ["As cut, the slab has an electric field inside, from a polar cut or from charge that passes between its sides, and it wasn't relaxed. Another termination of this face needn't have one. Such a field tilts a slab's levels, and makes its energy depend on its thickness. So its figures are unreliable, and none is given as a value.", "The remaining notes are on the crystal's structure and ground state.", "The magnetic order is undecided, since the lowest states are too close to rank with confidence.", "The gap depends on the order: in r²SCAN+U and on the same k-points, another state, with opposed spins and no net moment, has a gap that is 0.07 eV wider."], "on_the_method": {"known_error": "None applies, since it gives no value."}}, "run_times": {"this_property": ["The learned potential PET-OMat, first guess at the structure, which DFT may not use (9 atoms): 8 s on 4 vCPUs (Intel Xeon).", "The learned potential PET-OMat, screening and relaxations of candidate slabs, 5 runs (at most 96 atoms): from 74 s (1 face) to 6.4 min (14 faces) on 16 vCPUs (AMD EPYC), summing to 13 min.", "r²SCAN+U relaxation in a fixed cell, 4 runs (spin-polarised): from 18 s (9 atoms, 108 k-points, 5 steps) to 2.3 min (54 atoms, 6 k-points, cell with vacuum, 14 steps) on 16 vCPUs (AMD EPYC), summing to 3.9 min.", "r²SCAN+U single point, 20 runs (spin-polarised): from 17 s (18 atoms, 60 k-points) to 14 min (90 atoms, 44 k-points, cell with vacuum) on 16 vCPUs, summing to 69 min.", "r²SCAN+U single point, 4 runs (9 atoms, spin-polarised): from 22 s (108 k-points) to 25 s (84 k-points) on 4 vCPUs (Intel Xeon), summing to 96 s.", "r²SCAN+U single point with band energies (9 atoms, 48 k-points, bands at 1 k-point, spin-polarised): 9 s on 4 vCPUs (AMD EPYC).", "HSE06 single point with band energies (9 atoms, 48 k-points, bands at 2 k-points, spin-polarised): 36 s on 16 vCPUs (Intel Xeon).", "Together these used 23 vCPU-hours.", "These runs were for 7 cuts of its faces together."]}}